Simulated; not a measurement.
{"formula": "RbPm(SeO4)2", "space_group": "P-3", "property": "effective masses", "method": {"name": "r²SCAN without spin–orbit coupling or phonons, as the bare bands' conductivity masses, averaged over each edge's carriers at 300 K", "program": "Our DFT code and BoltzTraP2 26.3.1"}, "notes": ["A carrier's mass is the harmonic mean over directions.", "The distance to the next band is the least at one k-point, among the states within 0.1 eV of the edge.", "Real 4f levels, which are left out, can lie within the gap, and then take the place of a band edge.", "The remaining notes are on the crystal's structure and ground state.", "Pm is calculated as trivalent, with its 4f electrons held in the core, so their moment and levels are left out. Its PAW file is pslibrary's, regenerated with an added f projector that was set by agreement with VASP.", "The gap in r²SCAN is usually too narrow, but the 4f levels that are left out, above all Pr's and Tb's, can really lie inside a wide gap, and make the real one narrower still."], "caution": "Some of these results are doubtful; see the notes after them.", "values": {"electron_mass_mₑ": 0.62, "electron_masses_by_direction_mₑ": {"in the ab plane": 0.6, "along c": 0.66}, "electron_density_of_states_mass_mₑ": 0.6, "effective_density_of_conduction_states_at_300_K_per_cm3": 1.2e+19, "conduction_bottom_at": "Γ", "distance_to_the_next_conduction_band_eV": 1.2, "hole_mass_mₑ": 7.4, "hole_masses_by_direction_mₑ": {"in the ab plane": 7.4, "along c": 7.4}, "hole_density_of_states_mass_mₑ": 13, "effective_density_of_valence_states_at_300_K_per_cm3": 1.2e+21, "valence_top_at": "Γ", "distance_to_the_next_valence_band_eV": 0.0}, "structure": {"cell": {"a": 5.516, "c": 8.453}, "sites": [["Rb", "1a", 0, 0, 0], ["Pm", "1b", 0, 0, 0.5], ["Se", "2d", "1/3", "2/3", 0.2563], ["O", "2d", "1/3", "2/3", 0.0656], ["O", "6g", 0.0876, 0.3622, 0.3264]], "relaxed_in": "r²SCAN", "starting_structure": "a calculated one from the Alexandria database"}, "ground_state": {"method": "r²SCAN", "program": "our DFT code", "energy_above_hull_meV_per_atom": 0, "magnetic_order_without_4f_moments": "none"}, "notes_on_the_results": {"notes": ["Two bands meet at the valence top, to within 5 meV."], "on_the_method": {"known_error": "We have no test on bands as narrow as its holes', whose masses depend strongly on the functional, and whose real carriers often hop as small polarons."}}, "run_times": {"this_property": ["Our DFT code, r²SCAN single point with band energies (12 atoms, 48 k-points, bands at 52 k-points): 17 s on 4 vCPUs (Intel Xeon).", "Our DFT code, r²SCAN single point with band energies, 4 runs (12 atoms, 48 k-points): from 10 s (bands at 94 k-points) to 17 s (bands at 320 k-points) on 16 vCPUs (Intel Xeon), summing to 48 s.", "BoltzTraP2, band interpolation and Boltzmann transport (12 atoms, 6 bands, 407 irreducible k-points): 10 s on 4 vCPUs (AMD EPYC).", "Together these used 15 vCPU-minutes."]}}